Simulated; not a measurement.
{"step": "Si–F → bare Si + F in a nearby bond, in a cell of charge +1", "site": "a dangling bond on Si, backed by three Si", "place": "0.8 Å into the Si₀.₇₅Ge₀.₂₅ from interface 2, strained Si₀.₇₅Ge₀.₂₅(001) under SiO₂", "stack": "SiO₂ on strained Si₀.₇₅Ge₀.₂₅(001)", "series": ["F that leaves one passivated site, to end in a nearby bond (at H110, a dangling bond on Si, backed by three Si) in a stack of SiO₂ on strained Si₀.₇₅Ge₀.₂₅(001), by the charge", "the step X–F → bare X + F in a nearby bond, in a cell of charge +1 (X is the site's own atom), at the dangling bonds in a stack of SiO₂ on strained Si₀.₇₅Ge₀.₂₅(001)"], "model": "The clean cell has 208 atoms and is 10.9 × 10.9 Å in the plane. It repeats 18 Å of Si₀.₇₅Ge₀.₂₅ and 12 Å of amorphous SiO₂, with no vacuum. In the plane the Si₀.₇₅Ge₀.₂₅ has r²SCAN's lattice constant of Si (a = 5.444 Å). The alloy is ordered, but its atoms that bond to the film's anions are all Si, and so are those that bear H. Its band edges are those of a 16-atom cell of another order, which in r²SCAN lay within 0.06 eV (about 10% of the gap) of the mean of six random 64-atom ones. The film is one small, fully bonded network of about 2.2 g/cm³, which stands in for the glass. The channel's atoms with one, two and three bonds to O number 2, 5 and 2 at interface 1, and 2, 5 and 0 at interface 2. The cell has the bonds of a model of SiO₂ on Si(001). That is one of 48 networks that were annealed by switching bonds under a model of springs, with six H atoms on chosen sorts of site. The learned potential PET-MAD relaxed the lowest, and r²SCAN chose among eight for a low energy, a clean gap, a small field in the channel and a usual density. The cell was aged until 47 anneals and pushes with PET-MAD proposed nothing that r²SCAN put 0.01 eV lower. r²SCAN then relaxed its atoms and its period. A real interface has many local structures, and this is only one. The disorder of so small a cell leaves a built-in field of about 0.5 V/nm in the film, in HSE06, which shifts its levels with depth. The alloy's order has two planes of pure Si and two of half Ge in turn, which a trend with depth will follow. The three planes beside interface 2 have no Ge.", "method": "Plane-wave PAW DFT in our DFT code, with waves that fade out about a cutoff of 510 eV and end at 561, the one k-point (¼, ¼, ¼) and 0.01 eV of Gaussian smearing. A model of springs sketched routes for this step, with its possible partners and the sides from which they meet. A learned potential followed those, and proposed 4 routes. The meta-GGA r²SCAN took a single point at each one's top, and relaxed the ends of each, with all atoms free in a fixed lattice. It ran a climbing-image nudged elastic band of five inner images on 1 of them. The screened hybrid HSE06 then relaxed that route's ends and band again. The values in the double range-separated hybrid HISS are single points on HSE06's structures. A charge's periodic images are removed by this study's own solution of Komsa and Pasquarello's model for layered dielectrics. A band edge is the bulk's in the same functional, lined up by the potential in its layer. Every functional's start, top and end were solved with a search for lower electronic states. This is one step at one site of one model, and another mechanism can be lower. The energies have no vibrations, tunnelling or temperature.", "known_errors": "Against 10 measured activation energies of H₂'s reaction with dangling bonds and of the H's loss, with zero-point terms, HSE06 was 0.35 eV off on average (16% of their size). That missed our marks, but beat predicting no change between like cases. The others' mean misses were: HISS 0.36 eV (17%), r²SCAN 0.39 eV (18%). At the Si and Ge of a channel, its barriers counted from H₂ in the gas were on average 0.33 eV too low (21%), and its energies to free an H atom 0.48 eV too high (18%). Some of the measured barriers count from H₂ dissolved in the oxide, which could move that first error by 0.1 eV (6%) either way. Those are all in Si, SiGe, SiC or SiO₂, and no other material's, passivant's or step's energy was checked. In 162 cases drawn at random, a wider search from another seed found a top over 0.1 eV lower in r²SCAN for 11, by up to 1.05 eV (65% of its barrier). In 124 cases, VASP's r²SCAN barrier on the same structures differed by 0.01 eV on average (0.9%). A site alone was relaxed once from the clean stack's structure, with no search for lower forms. ", "notes": ["In r²SCAN another route's end, with the products placed otherwise, lies 0.37 eV under this one's, so the barrier from there is that much higher.", "In HSE06, HISS and r²SCAN the start has a hole in the stack's own bands, or on atoms further from the site. Its energy then may depend on this thin cell, so no barrier or reaction energy uses it."], "conventions": "The reaction energy is the end's less the start's. Each is this route's own local minimum, with the reactants or the products side by side, and their lowest form can lie well under it. Atoms keep their numbers in the clean stack, but for added ones and the site's own H, which follow those, and z runs across the layers. Each near atom is given in one periodic image, so a bond may cross the cell's edge. An IAO charge is an atom's charge in our DFT code's intrinsic atomic orbitals. This thin cell's gap is wider than the bulk's, so it can hold a carrier on atoms that it would leave in a thick layer.", "bonds_in_HSE06": {"broken": ["Si7–F209", "Si8–Si11"], "formed": ["Si8–F209", "Si11–F209"]}, "reverse_barrier_eV": {"HSE06": 0.91, "HISS": 1.24, "r²SCAN": 0.61}, "eV over the neutral passivated site alone and a hole at the valence edge of Si₀.₇₅Ge₀.₂₅": {"top": {"HSE06": 2.77, "HISS": 2.95, "r²SCAN": 2.6}, "end": {"HSE06": 1.86, "HISS": 1.71, "r²SCAN": 1.99}}, "paths": {"HSE06": {"distance_along_it_angstrom": [0.0, 1.31, 2.72, 3.97, 5.1, 6.22, 7.19], "uncorrected_energy_eV": [0.0, 0.54, 2.19, 2.25, 2.46, 1.89, 1.49], "lengths_angstrom": {"Si7–F209": [1.6, 1.61, 2.47, 2.77, 2.81, 3.07, 3.31], "Si8–Si11": [2.38, 2.36, 2.4, 2.45, 2.9, 3.35, 3.37], "Si8–F209": [3.16, 2.82, 1.69, 1.62, 1.63, 1.68, 1.74], "Si11–F209": [4.83, 4.02, 3.05, 3.0, 2.71, 2.07, 1.8]}}, "r²SCAN": {"distance_along_it_angstrom": [0.0, 1.31, 2.41, 3.5, 4.72, 5.65, 6.64], "uncorrected_energy_eV": [0.0, 0.51, 2.15, 2.07, 2.31, 2.02, 1.62], "lengths_angstrom": {"Si7–F209": [1.61, 1.61, 2.08, 2.72, 2.85, 3.06, 3.3], "Si8–Si11": [2.38, 2.37, 2.38, 2.45, 3.01, 3.4, 3.37], "Si8–F209": [3.17, 2.84, 1.88, 1.63, 1.63, 1.66, 1.75], "Si11–F209": [4.86, 4.08, 3.19, 2.97, 2.69, 2.2, 1.8]}}}, "rates": {"about": "Estimates as (kT/h) exp(−barrier/kT), with any zero-point term above, and with no entropy or tunnelling. They are for atoms that already lie as at that end, so the supply of a reactant isn't in them. A barrier under 0.15 eV has none, nor has a path with no top between its ends, or an end that is held or that lies over a dip. The isotope ratio is from the harmonic partition functions of the modes above. An error of 0.1 eV is a factor of 18 at 125 °C, and of 6 at 400 °C.", "reverse at 125 °C": {"log10_per_second": {"HSE06": 1.4, "HISS": -2.8, "r²SCAN": 5.2}, "spread_in_decades": 8.0}, "reverse at 400 °C": {"log10_per_second": {"HSE06": 6.3, "HISS": 3.9, "r²SCAN": 8.6}, "spread_in_decades": 4.7}}, "electrons_in_HSE06": {"gap of Si₀.₇₅Ge₀.₂₅, eV": 0.91, "start": {"iao_charges": {"F209": -0.52, "Si7": 0.64, "Si8": 0.58, "Si11": -0.14}, "hirshfeld_spins": {"Ge25": 0.02, "Si22": 0.02, "Ge33": 0.02, "Ge31": 0.01}}, "top": {"iao_charges": {"F209": -0.55, "Si7": 0.02, "Si8": 1.04, "Si11": -0.03}, "hirshfeld_spins": {"Si7": 0.52}, "localised orbitals over the valence edge of Si₀.₇₅Ge₀.₂₅": [{"eV": -0.88, "spin": "up", "filling": 1.0, "largest_shares": {"Si7": 0.27, "Si15": 0.04, "Si23": 0.04}}, {"eV": 0.02, "spin": "up", "filling": 0.0, "largest_shares": {"Si11": 0.18, "Si14": 0.11, "Si8": 0.06, "Si5": 0.05}}]}, "end": {"iao_charges": {"F209": -0.45, "Si7": -0.03, "Si8": 1.02, "Si11": 0.35}, "hirshfeld_spins": {"Si7": 0.57}, "localised orbitals over the valence edge of Si₀.₇₅Ge₀.₂₅": [{"eV": 0.46, "spin": "down", "filling": 0.0, "largest_shares": {"Si7": 0.4, "Si8": 0.06}}]}}, "ends_in_HSE06": {"start": [{"atom": "F209", "bonds_angstrom": {"Si7": 1.604}}, {"atom": "Si7", "bonds_angstrom": {"F209": 1.604, "Si15": 2.359, "Si16": 2.386, "Si8": 2.427}, "bond_angles_degrees": [101.3, 108.2, 108.5, 109.8, 109.9, 118.8]}, {"atom": "Si8", "bonds_angstrom": {"O185": 1.654, "Si14": 2.359, "Si11": 2.376, "Si7": 2.427}, "bond_angles_degrees": [104.1, 104.9, 106.4, 107.4, 113.1, 119.5]}, {"atom": "Si11", "bonds_angstrom": {"Si24": 2.359, "Si19": 2.359, "Si3": 2.36, "Si8": 2.376}, "bond_angles_degrees": [96.1, 103.2, 108.3, 113.1, 115.7, 121.0]}], "end": [{"atom": "F209", "bonds_angstrom": {"Si8": 1.741, "Si11": 1.796}, "bond_angles_degrees": [144.4]}, {"atom": "Si7", "bonds_angstrom": {"Si15": 2.337, "Si16": 2.375, "Si8": 2.399}, "bond_angles_degrees": [101.7, 109.4, 114.8]}, {"atom": "Si8", "bonds_angstrom": {"O185": 1.621, "F209": 1.741, "Si14": 2.354, "Si7": 2.399}, "bond_angles_degrees": [96.9, 102.7, 105.2, 111.0, 118.6, 118.8]}, {"atom": "Si11", "bonds_angstrom": {"F209": 1.796, "Si19": 2.32, "Si24": 2.332, "Si3": 2.342}, "bond_angles_degrees": [89.2, 102.5, 109.5, 110.4, 116.4, 123.8]}]}, "near_atoms_in_HSE06_angstrom": {"start": {"F209": [-2.66, -0.25, -0.58], "Si8": [-0.6, 1.6, 0.94], "O185": [-0.38, 2.05, -0.63], "O160": [1.97, -0.99, -0.55], "Si11": [1.22, 0.67, 2.15], "O146": [-0.15, -1.69, -2.11], "Si7": [-2.32, -0.11, 0.98], "Si3": [2.78, -0.44, 0.77], "Si16": [-1.46, -2.02, 2.14], "Si129": [0.72, 3.06, -1.28], "Si24": [-0.08, -0.72, 3.54], "O154": [1.54, 3.53, 0.02], "Si116": [-1.34, -2.53, -2.86], "O186": [-2.72, -2.43, -2.05], "O205": [3.94, 0.66, 0.35], "Si14": [-1.48, 3.33, 2.29], "O170": [-3.4, 2.49, -2.42], "Si15": [-4.21, 0.68, 2.15], "Si19": [2.59, 2.01, 3.52], "Si12": [3.94, -2.12, 2.03], "Si23": [-2.92, 2.02, 3.59], "O175": [-4.52, -2.35, -0.13], "Si128": [-4.29, -2.26, -1.75], "O155": [-3.09, 4.11, -0.36], "Si5": [-2.53, 4.92, 0.94], "O167": [-4.92, -0.88, -2.31], "Ge27": [1.25, -2.12, 4.93], "Si28": [3.98, 0.64, 4.85]}, "top, those over 0.1 Å from the start": {"F209": [0.0, 0.0, 0.0], "Si8": [-0.88, 1.27, 0.5], "O185": [-0.68, 2.23, -0.8], "O160": [2.18, -1.1, -0.58], "Si11": [1.31, 0.64, 2.29], "O146": [-0.04, -1.66, -2.18], "Si7": [-2.63, -0.28, 0.97], "Si129": [0.61, 3.1, -1.3], "O154": [1.38, 3.46, 0.08], "O186": [-2.65, -2.25, -1.98], "Si14": [-1.36, 3.15, 2.25], "Si15": [-4.3, 0.66, 2.22], "Si5": [-2.44, 4.84, 0.93]}, "end, those over 0.1 Å from the start": {"F209": [0.57, 1.15, 1.13], "Si8": [-1.02, 1.67, 0.66], "O185": [-0.62, 2.15, -0.84], "O160": [1.95, -1.02, -0.43], "Si11": [1.53, 0.38, 2.44], "Si7": [-2.42, -0.26, 0.92], "Si3": [2.92, -0.59, 0.82], "Si129": [0.62, 3.11, -1.34], "Si24": [-0.1, -0.81, 3.62], "O154": [1.37, 3.49, 0.04], "Si116": [-1.34, -2.44, -2.82], "O186": [-2.71, -2.23, -1.98], "Si19": [2.68, 2.01, 3.63], "Si12": [4.02, -2.22, 2.08]}}, "run_times": ["r²SCAN relaxation in our DFT code (208 atoms): 37 s on 16 vCPUs (AMD EPYC).", "r²SCAN single point with a search for lower states in our DFT code, 5 runs (208 atoms): 88 to 430 s each on 16 vCPUs (AMD EPYC, Intel Xeon).", "sketches of the reaction's routes from a model of springs: 4 s on 2 vCPUs (AMD EPYC).", "searches for saddles and their ends with a learned potential, and not DFT (208 atoms): 48 s on one shared H100.", "r²SCAN single point in our DFT code, 4 runs (208 atoms): 64 to 201 s each on 16 vCPUs (AMD EPYC, AMD EPYC 9755, Intel Xeon).", "r²SCAN relaxation of a reaction's end in our DFT code, 9 runs (208 atoms): 60 to 426 s each on 16 vCPUs (AMD EPYC, AMD EPYC 9755, Intel Xeon).", "r²SCAN elastic band in our DFT code (208 atoms): 2,197 s on 16 vCPUs (Intel Xeon).", "HSE06 relaxation in our DFT code (208 atoms): 221 s on 16 vCPUs (AMD EPYC).", "HSE06 single point with a search for lower states in our DFT code, 5 runs (208 atoms): 29 to 35 s each on one H100.", "HSE06 relaxation of a reaction's end in our DFT code, 3 runs (208 atoms): 484 to 663 s each on 16 vCPUs (Intel Xeon, Intel Xeon Platinum 8375C).", "HSE06 elastic band in our DFT code (208 atoms): 5,052 s on 32 vCPUs (AMD EPYC).", "HISS single point with a search for lower states in our DFT code, 4 runs (208 atoms): 44 to 53 s each on one H100.", "HISS single point with a search for lower states in our DFT code (208 atoms): 58 s on one H200."]}